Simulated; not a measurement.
{"formula": "Ba5Ag2Au", "space_group": "C2/c", "property": "Bader charges", "method": {"name": "r²SCAN, with Bader's analysis of the density", "program": "our DFT code", "known_error": "In our tests on over 100 crystals, our DFT code's and VASP's mean charges of an element differed by 0.01 e in the median, and by about 0.3 e at most, in perchlorates, where our DFT code's match a calculation with all the electrons."}, "notes": ["Sites are numbered by element in the order of the structure's list, and are given only where an element's atoms differ by 0.05 e or more.", "A Bader charge is not an oxidation state: in a salt it's usually smaller, and in an alloy it also counts how the atoms share the space.", "Our own script averages the atoms' charges, and gives any maximum of the density on a bond between two like atoms of a non-metal or metalloid to those atoms.", "Electrons between the atoms, as in an electride, count as an atom's unless the density has a maximum there.", "The values leave out spin–orbit coupling."], "structure": {"cell": {"a": 19.759, "b": 8.085, "c": 8.874, "beta": 96.93}, "sites": [["Ba", "4e", 0, 0.0686, 0.25], ["Ba", "8f", 0.094, 0.3978, 0.92], ["Ba", "8f", 0.2112, 0.0793, 0.3116], ["Ag", "8f", 0.1003, 0.2057, 0.5747], ["Au", "4c", 0.25, 0.25, 0]], "relaxed_in": "r²SCAN", "starting_structure": "a calculated one from the Alexandria database"}, "values": {"mean_charges_e": {"Ba": 0.97, "Ag": -1.62, "Au": -1.6}, "charges_of_unlike_sites_e": {"Ba1": 0.86, "Ba2": 0.94, "Ba3": 1.05}, "mean_basin_volumes_Å3": {"Ba": 39.5, "Ag": 54.0, "Au": 46.5}}, "ground_state": {"method": "r²SCAN", "program": "our DFT code", "energy_above_hull_meV_per_atom": 31, "magnetic_order": "none"}, "run_times": {"this_property": ["Our DFT code, r²SCAN single point with Bader charges (16 atoms, 144 k-points): 40 s on 16 vCPUs (Intel Xeon)."]}}